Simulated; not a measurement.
{"formula": "BaCaS2", "space_group": "R-3m", "property": "lattice thermal conductivity", "of": {"temperature_K": 600}, "method": {"name": "the phonons' Boltzmann equation with three-phonon, four-phonon and isotope scattering, and wave-like tunnelling between branches, on forces from r²SCAN+rVV10", "program": "The DFT code, phono3py 4.13 and FourPhonon 1.3, with our own scripts for the force constants", "known_error": "In our test of r²SCAN near 300 K on 44 crystals that are bonded in three dimensions, it lay typically 13% above single crystals' measured values and 50% above polycrystals', and one in ten was off by a factor of 2."}, "notes": ["Ba and Ca are ordered here on sites with like surroundings, over which a real sample may mix them at random. The conductivity is the ordered model's. Scattering by disorder is left out, so the disordered alloy's may be several times lower, above all where it mixes unlike masses.", "The conductivity is a mean over directions, for the perfect lattice as it is at 0 K, whether or not that survives to this temperature.", "The force constants were fitted to the forces in 108 randomly displaced supercells, with Born charges found by perturbation theory with r²SCAN.", "The strongest bonds set the cubic forces' share, which says little of a loosely held atom.", "The carriers' medians are weighted by the heat that each mode carries, and that of the free path needn't be the product of the other two. These medians follow whichever modes still carry the heat, so more scattering can raise them.", "Branches are counted from the lowest at each wavevector.", "The phonons' mesh has 3,249 wavevectors, and a listed mode's share of the heat is that of all its equivalent wavevectors together. The modes nearest Γ also stand for the longer waves that the mesh misses, so their shares, and those of the lowest frequencies, depend on the mesh.", "Tunnelling between branches is in the conductivity, and is left out of the shares of the heat and of the medians.", "Wavevectors q are in the reciprocal axes of the conventional cell.", "The remaining notes are on the crystal's structure and ground state.", "The gap in r²SCAN+rVV10 is typically 20 to 30% too narrow, by our tests."], "structure": {"cell": {"a": 4.254, "c": 21.043}, "sites": [["Ba", "3a", 0, 0, 0], ["Ca", "3b", 0, 0, 0.5], ["S", "6c", 0, 0, 0.2408]], "relaxed_in": "r²SCAN+rVV10", "starting_structure": "a calculated one from the Alexandria database"}, "values": {"conductivity_W_per_m_K": 2.4, "conductivity_by_axis_W_per_m_K": {"a": 2.5, "b": 2.5, "c": 2.2}, "isotopically_pure_conductivity_W_per_m_K": 2.4, "conductivity_in_100_nm_grains_W_per_m_K": 1.9, "conductivity_by_axis_within_one_100_nm_grain_W_per_m_K": {"a": 2.0, "b": 2.0, "c": 1.5}, "frequency_below_which_heat_is_carried_in_100_nm_grains_cm-1": {"50%": 67, "90%": 173}, "percent_of_heat_by_the_lowest_three_branches_in_100_nm_grains": 73, "lattice_thermal_diffusivity_mm2_per_s": 1.6, "isochoric_heat_capacity_MJ_per_m3_K": 1.49, "heat_carriers": {"median_free_path_nm": 13, "median_speed_km_per_s": 2.4, "median_lifetime_ps": 5.4, "percent_of_heat_capacity_that_carries_half_the_heat": 2.0}, "frequency_below_which_heat_is_carried_cm-1": {"50%": 57, "90%": 162}, "percent_of_heat_by_frequency_cm-1": {"0 to 25": 14, "25 to 50": 29, "50 to 75": 22, "75 to 100": 12, "100 to 125": 4, "125 to 150": 6, "150 to 175": 6, "175 to 200": 2, "200 to 225": 2, "over 225": 4}, "percent_of_heat_by_branch": {"1": 33, "2": 21, "3": 24, "4": 6, "5": 6, "6": 3, "7 to 12": 6}, "modes_that_carry_the_most_heat": [{"branch": 1, "at": "q = (0, 1/19, 1/3)", "equivalent_wavevectors": 6, "frequency_cm-1": 19, "speed_km_per_s": 2.7, "lifetime_ps": 73, "percent_of_heat": 2.7}, {"branch": 1, "at": "q = (1/19, 1/19, 2/3)", "equivalent_wavevectors": 12, "frequency_cm-1": 34, "speed_km_per_s": 2.4, "lifetime_ps": 63, "percent_of_heat": 2.6}, {"branch": 3, "at": "q = (0, 0, 1/3)", "equivalent_wavevectors": 2, "frequency_cm-1": 26, "speed_km_per_s": 5.0, "lifetime_ps": 47, "percent_of_heat": 2.6}, {"branch": 1, "at": "q = (1/19, 0, 1/3)", "equivalent_wavevectors": 6, "frequency_cm-1": 19, "speed_km_per_s": 2.6, "lifetime_ps": 66, "percent_of_heat": 2.3}, {"branch": 3, "at": "q = (1/19, 0, 0)", "equivalent_wavevectors": 6, "frequency_cm-1": 24, "speed_km_per_s": 5.1, "lifetime_ps": 16, "percent_of_heat": 2.1}, {"branch": 1, "at": "q = (1/19, 1/19, 0)", "equivalent_wavevectors": 6, "frequency_cm-1": 21, "speed_km_per_s": 2.5, "lifetime_ps": 72, "percent_of_heat": 1.9}, {"branch": 3, "at": "q = (0, 1/19, 1/3)", "equivalent_wavevectors": 6, "frequency_cm-1": 36, "speed_km_per_s": 4.9, "lifetime_ps": 15, "percent_of_heat": 1.8}, {"branch": 2, "at": "q = (1/19, 0, 1/3)", "equivalent_wavevectors": 6, "frequency_cm-1": 19, "speed_km_per_s": 2.9, "lifetime_ps": 42, "percent_of_heat": 1.7}], "heat_capacity_weighted_anharmonic_linewidth_percent_of_frequency": 3.9, "that_linewidth_without_four_phonon_scattering_percent": 2.5, "cubic_forces_at_classical_thermal_displacements_percent_of_harmonic": 26, "four_phonon_percent_of_heat_carrying_phonons_scattering": 12, "tunnelling_percent_of_conductivity": 6}, "ground_state": {"method": "r²SCAN+rVV10", "program": "dft", "energy_above_hull_meV_per_atom": 50, "magnetic_order": "none"}, "notes_on_the_results": {"notes": ["The conductivity would be 16% higher without four-phonon scattering, and 1% lower in the relaxation-time approximation.", "Our own correction for the longest sound waves, which phono3py's mesh samples poorly, gives 7% of the conductivity.", "The grains' walls are taken to scatter every phonon. The conductivity in grains includes 0.14 W/(m K) of tunnelling, which was calculated again with the walls' scattering added to the modes' widths. The values by axis within one grain include tunnelling.", "Tunnelling isn't calculated again for the mean values without four-phonon scattering and with one isotope of each element, but is held at 0.14 W/(m K).", "By the fitted force constants, the lowest optical mode at Γ is 110 cm⁻¹, moving the atoms mostly perpendicular to c, with 43% of its kinetic energy on Ca, 40% on Ba and 17% on S; and the lowest mode of the waves that double the cell, at q = (0, 0, 3/2), is 59 cm⁻¹, moving the atoms mostly perpendicular to c, with 91% of its kinetic energy on Ba. A mode can be low because its atoms are heavy, so these shares needn't show which atom is held most loosely.", "A separate calculation of its harmonic spectrum, by frozen waves, found no imaginary mode at its own wavevectors."]}, "run_times": {"this_property": ["Drawing of randomly displaced supercells: 1 s on 4 vCPUs (Intel Xeon).", "r²SCAN+rVV10 single point, 68 runs: from 5 s (24 atoms, 12 k-points) to 16 s (32 atoms, 18 k-points) on 16 vCPUs (AMD EPYC), summing to 9.3 min.", "r²SCAN+rVV10 single point, 44 runs: from 7 s (16 atoms, 2×2×2 k-mesh) to 19 s (28 atoms, 2×2×2 k-mesh) on 4 vCPUs (AMD EPYC), summing to 9.5 min.", "r²SCAN DFPT permittivity and Born charges with their ground state (4 atoms, 196 k-points, further k-points of its own for the field's response): 16 s on 4 vCPUs (AMD EPYC).", "phono3py and FourPhonon, phonon Boltzmann transport with three-phonon scattering and randomly sampled four-phonon processes, after a fit of force constants to given forces (4 atoms, 3,249 three-phonon q-points): 2.5 min on 16 vCPUs (AMD EPYC).", "Together these used 3.8 vCPU-hours."]}}